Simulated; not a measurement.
{"title": "A matched pair for the selective deposition of Ru: Ru(EtCp)(dmpd), with SiMe₃(NMe₂) as the inhibitor, on Ru(0001) and on SiOCH", "precursor": "Ru(EtCp)(dmpd) [(2,4-dimethylpentadienyl)(ethylcyclopentadienyl)ruthenium]", "inhibitor": "SiMe₃(NMe₂) [(dimethylamino)trimethylsilane]", "co-reactant": "H₂ [hydrogen]", "series": ["Selective deposition: each precursor, after SiMe₃(NMe₂) [(dimethylamino)trimethylsilane], on two surfaces. The first is bare Ru(0001), and the second is methylated amorphous SiO₂ (a model of SiOCH), with 2.8 Si–CH₃ and 1.4 OH per nm²", "Selective deposition: Ru(EtCp)(dmpd) [(2,4-dimethylpentadienyl)(ethylcyclopentadienyl)ruthenium], after each inhibitor, on two surfaces. The first is bare Ru(0001), and the second is methylated amorphous SiO₂ (a model of SiOCH), with 2.8 Si–CH₃ and 1.4 OH per nm²"], "method": "Plane-wave PAW DFT, on periodic slabs. Learned potentials quenched any glass and proposed the poses and paths, and r²SCAN+rVV10 refined the lowest, so it gives the structures, bond lengths and charges. The other functionals' energies are single points on those structures, with hybrids only where the slab has a gap. A lower pose or path may exist, and only a few sorts of first reaction were searched. On a layer those were up to three sorts at what is left of the surface, and one attack on the inhibitor.", "known_errors": "Such calculations failed our test of whether they predict a measured selectivity. A kinetic rule, which we fixed beforehand, turned their energies into a call of growth on one surface, on the other, or with no selectivity. It was right for 22 of 50 published cases (44%), where always saying “no selectivity” is right for 25. Of the 25 selective cases it got 6 and had 3 backwards, and it called 9 of the other 25 selective. Where all the functionals agreed it was right for 19 of 38. On 24 further cases it got 11, as does that same guess. This tests the slabs, the energies and that rule together, and says nothing of any one energy's accuracy. The simpler comparisons of rates that are given here weren't tested themselves, and neither they nor the methods' agreement should be read as a forecast of whether or where a film grows. Each surface is one small, ideal patch, which is taken to stay as it is. A rate is that of the most reactive site that was found, however scarce, so a face with few such sites can seem as reactive as one with many. Steps, grain boundaries, dirt, later reactions, the precursor's decomposition in the gas and the growth of nuclei are left out, so a ratio of first steps' rates isn't a film's selectivity. This method's transition states missed our check against measurements: r²SCAN+rVV10 put 18 of 19, mostly of small molecules on silicon and metals, lower against the gas than experiments do, and was off by 0.38 eV on average (76% of their mean size, or 3.7 decades in a rate at 250 °C), and rev-vdW-DF2 by 0.30 eV (59%). A second check judged r²SCAN+rVV10's mean errors by pass marks that we fixed beforehand. Its measurements are mostly of small molecules, and its desorptions mostly of weakly bound ones, near 200 K. The 55 free-energy barriers to desorption from metals were 22% off, mostly too high, which passes, but is no better than guessing one value for all (rev-vdW-DF2 was 30% off, mostly too low, and misses). Without Au and Ag r²SCAN+rVV10's error is 32%, which would miss. The 31 on bare oxides and graphite were 18% off, which passes (rev-vdW-DF2 was 29% off, and misses). The 20 prefactors of desorption were 1.5 decades off, mostly too high, which only just passes, but is no better than guessing one value for all. The 16 free-energy barriers to a first reaction on metals were 26% off, mostly too low, which misses (rev-vdW-DF2 was 26% off, mostly too low, and misses). The 14 free-energy barriers to a layer's decomposition on metals were 51% off, mostly too high, which misses, and is no better than guessing one value for all (rev-vdW-DF2 was 50% off, and misses). The worst was four times too high, in a perfect layer that left its fragments no free site, and 3 more layers gave no value. The 10 chances that a precursor reacts at a collision were 4.2 decades off, too high in 8, which misses, and is no better than guessing one value for all (rev-vdW-DF2 was 4.0 decades off, too high in 8, and misses). About half of those references are our estimates from the dose that saturates a face, whereas the calculation is for its best site. The 12 chances that H₂ or CH₄ reacts at a collision with a metal were 1.6 decades off, too high in 12, which passes (rev-vdW-DF2 was 1.0 decades off, too high in 10, and passes). The 43 full layers' densities were 27% off, which misses. On metals the outcome was right for 42 of 43 molecules that react on heating, and 18 of 27 that leave whole, which misses. Another 5 of its slowest cases hadn't ended. No rate was checked for a precursor of Mo, Ru or Hf, on a native oxide, or for any precursor on a layer. The SiOCH slab may not be in its lowest form. ", "definitions": "Energies are electronic ones, in eV, with no zero-point term. A binding energy, a top and a reaction energy count from the surface and the molecule apart, and are negative where they lie lower. A reaction's top is its highest saddle, or what stands in for one, and its products may lie higher still. Its barrier is that top above the whole molecule's bound state, as it's given. No barrier was searched between that state and the gas or a path's start, so the desorption barrier is taken as the binding's size. A reaction's values are those of the site where its path was followed, and its product may lie lower at another. A table of the fastest reaction's rates takes each method's own fastest at each temperature. But on a layer each reaction's way in from the gas was followed too, and gives the top where it's the harder step. A layer's loss counts from the intact layer, with any co-reactant apart. It's that of one of the better-held molecules, so a weaker one may go sooner, and the last ones later. A method that has no value for it is given r²SCAN+rVV10's in the fates. Those and the uptakes are a freshly dosed layer's, before any co-reactant. A star marks what is bound to the surface, and ·H a molecule or ligand that has taken up a hydrogen.", "rates": {"about": "Rates are by transition-state theory, from each named method's energies on r²SCAN+rVV10's structures, with a value for each temperature. The spread is the range of the methods' logarithms. rev-vdW-DF2 and optB88-vdW are close kin, so their agreement shows little. Gases are ideal, with their translation, rigid rotation, symmetry number and spin. Calculated vibrations are r²SCAN+rVV10's harmonic ones, of the whole molecule and of the surface's light atoms that it engages. A small imaginary one counts as real, and any under 50 cm⁻¹ is raised to that. Estimated vibrations come from a rule of ours, which turns a gas's rigid motions into soft vibrations and is fitted to calculated ones, so their prefactors are only typical ones. On 919 calculated states, most of them outside that fit, it misses the free energy's thermal part by 12% on average (about 13-fold in a rate at 280 °C), and by far more with bulky ligands, so it's shifted to match a like calculated state where there is one. For a bulky precursor that is bonded or reacting on an insulator's layer, that shift instead comes from fits of ours to how tightly its structure is held, made on about 4,000 calculated states. With each face left out in turn, they miss those states' thermal part by 5% on average (about threefold in a rate at 250 °C). They're less sure in the most crowded states, and at a top that is no saddle. On a conductor's layer the same fits are used, and are less sure, since they were made on insulators. They're corrected there by half of their mean miss on the clean face, for that precursor or else for others. Every site is taken to cover 0.2 nm², to match the calculated one, to ignore its neighbours and to trap each molecule that strikes it while it's empty. Desorption follows from that by detailed balance. “At once” marks a constant over kT/h, about 10¹³ s⁻¹, where this theory fails and no spread is given. A reaction's rate is how fast an unreacted site is converted for good, if that were its only reaction. A product can fall back until its by-product leaves, or until a further step uses it up, which is assumed to take a second. Only the time that a site spends unreacted is counted, so a rate can exceed that step's. A layer's group that leaves as a molecule counts as lost only once it's in the gas. An H atom that splits off an arriving molecule on a metal is assumed not to return. The rate includes the wait for a molecule, so it can't exceed the collisions, and methods that all reach that limit may still differ on the barrier. Tunnelling, other conformers and a weakly bound molecule's free gliding are left out, so the spread isn't the whole error. These are single steps on an ideal face, and not rates of growth.", "celsius": [150, 250, 350], "pressures_Pa": {"precursor": 10, "inhibitor": 100, "co-reactant": 100}}, "surfaces": {"Ru(0001)": {"is": "bare Ru(0001)", "work_function_eV": {"r²SCAN+rVV10": 5.15}}, "SiOCH": {"is": "methylated amorphous SiO₂ (a model of SiOCH), with 2.8 Si–CH₃ and 1.4 OH per nm²", "note": "This is one patch of 1.5 nm² of one glass, whose sites differ from each other and from other patches'. It has strained small rings, and hollows about 5 Å deep. Its methyls are all on top, where a real low-k film also has them inside, and often pores.", "slab's_band_edges_from_the_vacuum_eV": {"r²SCAN+rVV10": {"highest_filled": -7.73, "lowest_empty": -1.43}, "HSE06-D3(BJ)": {"highest_filled": -8.57, "lowest_empty": -1.24}}}}, "precursor_on_the_clean_surfaces": {"Ru(0001)": {"cell": "1.01 nm², 64 atoms before the gas, 3×3 k-points and 510 eV", "doubts": ["Some of these results are doubtful; see the notes after them."], "whole_molecule": {"shortest_distances_Å": {"its Ru to the face's Ru": 2.6, "its C to the face's Ru": 2.1}, "its_most_stretched_bond": "Ru–C, by 100%", "bader_charge_of_the_bound_molecule_e": -0.73, "binding_energy_eV": {"r²SCAN+rVV10": -3.23, "rev-vdW-DF2": -2.71, "optB88-vdW": -2.52, "spread": "0.71 eV (22%)"}, "vibrations": "calculated", "desorption": {"log10_prefactor_per_second_at_250_C": 19.5, "log10_rate_constant_per_second": {"r²SCAN+rVV10": [-21.1, -13.4, -8.1], "rev-vdW-DF2": [-14.9, -8.3, -3.9], "optB88-vdW": [-12.7, -6.5, -2.3], "spread": [8.4, 6.9, 5.8]}}}, "fastest_reaction_by_r²SCAN+rVV10_at_250_C": {"equation": "Ru(EtCp)(dmpd) → C₁₄H₁₉Ru* + H*, by C–H scission", "doubts": ["Its top is the highest structure on the lowest way through all that DFT's search calculated, and may be no true saddle.", "Some of these results are doubtful; see the notes after them."], "sort": "scission of one of its C–H bonds", "lengths_at_its_top_Å": {"C–H, parting": 1.54}, "bader_charge_of_the_gas's_atoms_at_its_end_e": -1.09, "vibrations": "calculated", "log10_prefactor_per_second_at_250_C": 13.0, "notes_on_the_results": {"doubts": ["An approximate top stands in for its transition state, so its rate is rough."]}}, "notes_on_the_results": {"doubts": ["The bound molecule comes within 2.5 Å of its periodic image, so its energy includes that contact.", "The bound molecule has a bond far longer than in the gas (Ru–C, by 100%), so it's only loosely called whole. Its binding, and the barriers that count from it, are those of a molecule that has already opened or partly come apart."]}}}, "inhibitor_on_the_clean_surfaces": {"Ru(0001)": {"cell": "1.01 nm², 64 atoms before the gas, 3×3 k-points and 510 eV", "whole_molecule": {"shortest_distances_Å": {"its N to the face's Ru": 2.35}, "its_most_stretched_bond": "Si–N, by 5%", "bader_charge_of_the_bound_molecule_e": 0.03, "binding_energy_eV": {"r²SCAN+rVV10": -1.45, "rev-vdW-DF2": -1.1, "optB88-vdW": -1.15, "spread": "0.35 eV (24%)"}, "vibrations": "calculated", "desorption": {"log10_prefactor_per_second_at_250_C": 18.7, "log10_rate_constant_per_second": {"r²SCAN+rVV10": [1.7, 5.0, 7.2], "rev-vdW-DF2": [5.9, 8.4, 10.0], "optB88-vdW": [5.3, 7.9, 9.6], "spread": [4.2, 3.4, 2.8]}}}, "fastest_reaction_by_r²SCAN+rVV10_at_250_C": {"equation": "SiMe₃(NMe₂) → C₅H₁₄NSi* + H*, by C–H scission", "doubts": ["Some of these results are doubtful; see the notes after them."], "sort": "scission of one of its C–H bonds", "lengths_at_its_top_Å": {"C–H, parting": 1.45}, "bader_charge_of_the_gas's_atoms_at_its_end_e": -0.6, "vibrations": "calculated", "log10_prefactor_per_second_at_250_C": 12.0, "notes_on_the_results": {"doubts": ["Its reaction energy is that of a lower form of the product, to which no way was calculated."]}}, "other_reactions": [{"equation": "SiMe₃(NMe₂) → SiMe₃* + NMe₂*", "doubts": ["Some of these results are doubtful; see the notes after them."], "notes_on_the_results": {"doubts": ["No path was found.", "On its path the molecule comes near its periodic image, so the values include that contact.", "Its reaction energy is that of a lower form of the product, to which no way was calculated."]}}]}, "SiOCH": {"cell": "1.45 nm², 109 atoms before the gas, 1×1 k-points and 540 eV", "whole_molecule": {"shortest_distances_Å": {"its N to the face's H": 1.68}, "bader_charge_of_the_bound_molecule_e": 0.08, "binding_energy_eV": {"r²SCAN+rVV10": -0.84, "rev-vdW-DF2": -0.79, "optB88-vdW": -0.98, "HSE06-D3(BJ)": -0.88, "ωB97M-V": -0.82, "spread": "0.19 eV (23%)"}, "vibrations": "calculated", "desorption": {"log10_prefactor_per_second_at_250_C": 18.2, "log10_rate_constant_per_second": {"r²SCAN+rVV10": [9.3, 11.0, 12.2], "rev-vdW-DF2": [9.9, 11.5, 12.6], "optB88-vdW": [7.6, 9.7, 11.0], "HSE06-D3(BJ)": [8.8, 10.6, 11.8], "ωB97M-V": [9.5, 11.2, 12.3], "spread": [2.3, 1.8, 1.6]}}}, "fastest_reaction_by_r²SCAN+rVV10_at_250_C": {"equation": "O–H* + SiMe₃(NMe₂) → O–SiMe₃* + HNMe₂", "sort": "exchange of its NMe₂ with the face's O–H", "lengths_at_its_top_Å": {"O–H, parting": 1.65, "H–N, forming": 1.05, "Si–O, forming": 2.31}, "reaction_energy_with_the_by_product_in_the_gas_eV": {"r²SCAN+rVV10": -1.0, "rev-vdW-DF2": -0.93, "optB88-vdW": -1.06, "HSE06-D3(BJ)": -1.07, "ωB97M-V": -1.02, "spread": "0.14 eV (14%)"}, "desorption_barrier_of_the_by_product_eV": {"r²SCAN+rVV10": 0.41, "rev-vdW-DF2": 0.4, "optB88-vdW": 0.57, "HSE06-D3(BJ)": 0.46, "ωB97M-V": 0.45, "spread": "0.17 eV (41%)"}, "vibrations": "calculated", "log10_prefactor_per_second_at_250_C": 11.9}}}, "inhibitor_layers": {"Ru(0001)": {"form": "a layer of SiC₅H₁₄N from SiMe₃(NMe₂), held by C–Ru and N–Ru bonds (SiMe₃(NMe₂) → SiC₅H₁₄N* + ½ H₂)", "molecules_in_the_cell": 3, "molecules_per_nm2": 1.9, "height_Å": 5.4, "bonds_to_the_face": {"C–Ru": {"for_each_molecule": 3.0, "mean_Å": 2.33}, "N–Ru": {"for_each_molecule": 1.0, "mean_Å": 2.34}}, "share_of_the_face_hidden_from_above": 0.8, "widest_opening_from_above_Å": 1.8, "widest_opening_with_one_missing_Å": 7.6, "energy_of_adding_the_first_eV": {"r²SCAN+rVV10": -1.65, "rev-vdW-DF2": -1.35, "optB88-vdW": -1.29, "spread": "0.36 eV (22%)"}, "loss_by_heat": {"equation": "C₅H₁₄NSi* → CH₂* + C₄H₁₂NSi*", "doubts": ["Only the scission of one of each molecule's Si–C bonds was searched. Its other bonds may part far sooner.", "Some of these results are doubtful; see the notes after them."], "vibrations": "calculated and estimated", "log10_rate_of_crossing_its_top_per_molecule_per_second": {"r²SCAN+rVV10": [10.1, 10.6, 11.0], "rev-vdW-DF2": [10.3, 10.8, 11.1], "optB88-vdW": [9.4, 10.1, 10.5], "spread": [0.9, 0.7, 0.6]}, "notes_on_the_results": {"doubts": ["By r²SCAN+rVV10 at 250 °C its product mostly falls back, so its rate of crossing is an upper limit on its decomposing by this path.", "Another proposed path, which might be lower, came to nothing in DFT.", "In C₅H₁₄NSi* → CH₂* + C₄H₁₂NSi* nothing was followed to the gas. Its products were reached by no joined path, and may still lie far above their lowest places. So the molecule may decompose nearly as fast as it crosses that top.", "Its reaction energy is that of a lower form of the product, to which no way was calculated."]}}, "loss_by_H₂": {"equation": "C₅H₁₄NSi* + H₂ → SiMe₃(NMe₂) + H*", "doubts": ["Some of these results are doubtful; see the notes after them."], "reaction_energy_with_the_by_product_in_the_gas_eV": {"r²SCAN+rVV10": 0.61, "rev-vdW-DF2": 0.45, "optB88-vdW": 0.54, "spread": "0.16 eV (26%)"}, "vibrations": "calculated", "log10_rate_per_molecule_per_second": {"r²SCAN+rVV10": [-1.6, 2.5, 4.5], "rev-vdW-DF2": [1.6, 3.6, 3.9], "optB88-vdW": [2.0, 3.4, 3.5], "spread": [3.6, 1.1, 1.0]}, "notes_on_the_results": {"doubts": ["This is of H₂'s binding. The face has rearranged under the bound molecule, in that 2 of its Ru–C and 1 of its Ru–H bonds parted. The binding includes that, and no barrier to it was searched for.", "This is of H₂'s binding. The bound molecule has a bond far longer than in the gas (H–H, by 31%), so it's only loosely called whole.", "The layer is crowded, in that its weakest molecule gains 0.4 eV less than a lone one in r²SCAN+rVV10. Any one molecule's loss can relieve that, so a fast loss may only thin the layer."]}}}, "SiOCH": {"form": "a layer of SiC₃H₉ from SiMe₃(NMe₂), held by Si–O bonds, in place of some of the face's H (SiMe₃(NMe₂) + H* → SiC₃H₉* + C₂H₇N)", "doubts": ["Some of these results are doubtful; see the notes after them."], "molecules_in_the_cell": 1, "molecules_per_nm2": 0.7, "height_Å": 3.1, "bonds_to_the_face": {"Si–O": {"for_each_molecule": 1.0, "mean_Å": 1.65}}, "share_of_the_face_hidden_from_above": 0.2, "widest_opening_from_above_Å": 10.4, "face's_protons_left_in_the_cell": {"O–H": 1}, "energy_of_adding_the_first_eV": {"r²SCAN+rVV10": -1.0, "rev-vdW-DF2": -0.94, "optB88-vdW": -1.09, "HSE06-D3(BJ)": -1.1, "ωB97M-V": -1.03, "spread": "0.16 eV (16%)"}, "loss_by_H₂": {"equation": "C₃H₉Si* + H₂ → C₃H₁₀Si + H*", "reaction_energy_with_the_by_product_in_the_gas_eV": {"r²SCAN+rVV10": 1.37, "rev-vdW-DF2": 1.31, "optB88-vdW": 1.5, "HSE06-D3(BJ)": 1.38, "ωB97M-V": 1.38, "spread": "0.19 eV (14%)"}, "vibrations": "calculated", "log10_rate_per_molecule_per_second": {"r²SCAN+rVV10": [-27.3, -21.4, -17.4], "rev-vdW-DF2": [-26.5, -20.7, -16.8], "optB88-vdW": [-27.1, -21.2, -17.2], "HSE06-D3(BJ)": [-27.5, -21.5, -17.5], "ωB97M-V": [-28.8, -22.6, -18.4], "spread": [2.3, 1.9, 1.6]}}, "notes_on_the_results": {"doubts": ["One more molecule can be added, and only our criterion on its energy stops the layer there."]}}}, "precursor_on_a_full_layer": {"SiOCH": {"cell": "1.45 nm², with 121 atoms in the slab and its layer, 1×1 k-points and a cutoff of 540 eV", "not_searched": ["The clean face's reaction O–H* + Ru(EtCp)(dmpd) → O–Ru(dmpd)* + EtCpH wasn't searched here."], "whole_molecule": {"shortest_distances_Å": {"its Ru to the face's H": 3.08}, "height_of_its_Ru_above_the_undisturbed_layer's_highest_heavy_atom_Å": 0.2, "bader_charge_of_the_bound_molecule_e": 0.02, "binding_energy_eV": {"r²SCAN+rVV10": -0.7, "rev-vdW-DF2": -0.62, "optB88-vdW": -0.92, "HSE06-D3(BJ)": -0.77, "ωB97M-V": -0.8, "spread": "0.30 eV (43%)"}, "vibrations": "estimated", "desorption": {"log10_rate_constant_per_second": {"r²SCAN+rVV10": [11.9, "at once", "at once"], "rev-vdW-DF2": [12.8, "at once", "at once"], "optB88-vdW": [9.3, 11.2, 12.4], "HSE06-D3(BJ)": [11.0, 12.5, "at once"], "ωB97M-V": [10.7, 12.3, "at once"], "spread": [3.5, null, null]}}}, "other_reactions": [{"equation": "O–[C₃H₉Si]* + Ru(EtCp)(dmpd) → O–Ru(EtCp)* + [C₃H₉Si]dmpd, where the inhibitor's group is in square brackets", "r²SCAN+rVV10": {"reaction_energy_with_the_by_product_in_the_gas_eV": 2.95}}]}}, "precursor_on_a_layer_with_one_molecule_missing": {"Ru(0001)": {"note": "These take the layer as given, though r²SCAN+rVV10 doesn't show it to stay at 150 or 250 or 350 °C.", "cell": "1.57 nm², with 142 atoms in the slab and its layer, 2×2 k-points and a cutoff of 510 eV", "not_searched": ["No further reaction was searched, since in the learned potential the precursor reacts freely with the face itself."], "whole_molecule": {"shortest_distances_Å": {"its H to the face's Ru": 2.04}, "height_of_its_Ru_above_the_undisturbed_layer's_highest_heavy_atom_Å": -0.2, "bader_charge_of_the_bound_molecule_e": -0.04, "binding_energy_eV": {"r²SCAN+rVV10": -1.43, "rev-vdW-DF2": -1.1, "optB88-vdW": -1.32, "spread": "0.33 eV (23%)"}, "vibrations": "estimated", "desorption": {"log10_prefactor_per_second_at_250_C": 18.9, "log10_rate_constant_per_second": {"r²SCAN+rVV10": [3.1, 6.2, 8.2], "rev-vdW-DF2": [7.2, 9.4, 10.9], "optB88-vdW": [4.5, 7.3, 9.1], "spread": [4.1, 3.2, 2.7]}}}, "fastest_reaction_by_r²SCAN+rVV10_at_250_C": {"equation": "Ru(EtCp)(dmpd) → C₁₄H₁₉Ru* + H*, by C–H scission", "doubts": ["Some of these results are doubtful; see the notes after them."], "sort": "scission of one of its C–H bonds", "lengths_at_its_top_Å": {"C–H, parting": 1.51}, "vibrations": "estimated", "notes_on_the_results": {"doubts": ["Its saddle wasn't followed down to the reactants and the products."]}}}, "SiOCH": "The cell holds one molecule, so this is the clean surface."}, "comparison": {"about": "These are calculated steps on ideal slabs, and no forecast of whether or where a film grows, even where the methods agree. A rule that we built on such steps called 22 of 50 published cases of selective deposition rightly (44%), where always saying “no selectivity” gets 25. What follows comes from the same states as the rates above. The precursor's uptake is how often an empty site gains it for at least a second. Where the bound molecule stays that long, every collision is assumed to count, less any that a calculated saddle before that state turns back. Otherwise it's the collisions times the chance of its likeliest reaction that leaves its central atom there. It has a range where a product can fall back or carry that atom off, or where the whole molecule, if it ignored its neighbours, would fill most sites but leaves within a second, as the further step that uses that state up takes a second or no time. Where r²SCAN+rVV10 has a by-product leave within that second, its calculated exit is the further step, and gives no range. By our own criterion the inhibitor stays where a lone molecule takes the layer's form within 100 s at 100 Pa, and then can't return to the gas within a second. A form that loses an H to a metal, or an acidic one to a bare metallic nitride's N or a metal's adsorbed O (whose hop to the metal is assumed), stays instead unless it's over 0.2 eV uphill in free energy, with that H adsorbed or gone as H₂ at 0.1 Pa, and always where we lack the H's energy. The layer is then taken to be complete, unless heat removes one of its molecules, or takes one over the top of a scission on a metal (other than a β hydrogen's), within a second, which may only thin it, and the precursor then has no rate. Nor has it where a form that wouldn't last crosses such a top, or loses one of two fragments other than H, sooner than it returns to the gas. Otherwise, where no form stays the surface is taken to be clean, though a few molecules may still break there, and where only another form does, whose layer wasn't calculated, the precursor has no rate. A layer is full by our own cut-off on what a further molecule gains, and a missing molecule's site is as it was before the inhibitor came. Further bonds, cross-links and reactions of a molecule's leftover ligands are left out, and only a few sorts of loss were searched. A form that has given off a by-product is assumed not to return, though on a hydroxylated oxide it might, by taking a neighbouring OH's proton.", "the_inhibitor's_fate": {"Ru(0001)": {"note": "These leave out a possible way of decomposing, which wasn't searched.", "r²SCAN+rVV10": ["thins or decomposes", "thins or decomposes", "thins or decomposes"], "rev-vdW-DF2": ["thins or decomposes", "thins or decomposes", "thins or decomposes"], "optB88-vdW": ["thins or decomposes", "thins or decomposes", "thins or decomposes"]}, "SiOCH": {"note": "These leave out its decomposition, which has no calculated rate.", "r²SCAN+rVV10": ["stays", "stays", "stays"], "rev-vdW-DF2": ["stays", "stays", "stays"], "optB88-vdW": ["stays", "stays", "stays"], "HSE06-D3(BJ)": ["stays", "stays", "stays"], "ωB97M-V": ["stays", "stays", "stays"]}}, "log10_of_the_precursor's_uptake_on_Ru(0001)_over_that_on_SiOCH": {"without the inhibitor": {"r²SCAN+rVV10": ["11.2 to 12.7", 11.0, 9.5], "rev-vdW-DF2": ["11.8 to 13.3", 10.9, 9.7], "optB88-vdW": ["7.4 to 8.9", 7.7, 6.8], "spread": [4.4, 3.3, 2.9]}}, "at_250_C": {"the inhibitor": "By r²SCAN+rVV10, on Ru(0001) the inhibitor thins or decomposes, and on SiOCH it stays. On Ru(0001) heat breaks up a better-held molecule of the layer in very roughly 10^-11 s (C₅H₁₄NSi* → CH₂* + C₄H₁₂NSi*, -0.7 eV), though its fragments may rejoin. What that leaves can differ from the calculated gap. On Ru(0001) H₂ removes a better-held molecule of the layer in about 10^-3 s (C₅H₁₄NSi* + H₂ → SiMe₃(NMe₂) + H*, +0.6 eV), which may only thin it, as it's crowded. What that leaves can differ from the calculated gap. On SiOCH one more molecule would still lower the free energy, by about 0.4 eV, so a real layer may be denser, and may block better. On SiOCH the layer that we call full hides only 20% of the face, not counting any groups of the face's own. On SiOCH no rate is given for the layer's loss by heat.", "without the inhibitor": "By r²SCAN+rVV10, on Ru(0001) the precursor binds by 3.2 eV and stays, and is assumed to be taken up at every collision, which is an upper limit, as any barrier on its way in is left out. On Ru(0001) its bound state already has a bond far longer than in the gas, and so is partly reacted. On SiOCH the precursor is taken up by reacting (O–H* + Ru(EtCp)(dmpd) → O–Ru(EtCp)* + Hdmpd), at about 10^-7 s⁻¹. On SiOCH that reaction may have an easier way than the one that is given, so the rate may be too low. Its calculated uptake is at least tenfold faster on Ru(0001) by all 3 methods."}}, "run_times": {"about": "Measured hours of all the calculations that this pair draws on, most of which other records share. A card is a GPU.", "programs": ["dft", "dft", "PET-MAD-S 1.6.0", "simple-dftd3 1.7"], "r²SCAN+rVV10": {"core_hours": 1938.28, "card_hours": 0.28}, "rev-vdW-DF2": {"core_hours": 162.05}, "optB88-vdW": {"core_hours": 190.9}, "HSE06-D3(BJ)": {"core_hours": 2.6, "card_hours": 0.17}, "ωB97M-V": {"core_hours": 10.16, "card_hours": 0.39}, "searches, and other runs": {"core_hours": 588.19, "card_hours": 0.23}}}